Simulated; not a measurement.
{"formula": "Cu6AgAu5", "space_group": "Cmmm", "property": "relaxed structure and formation energy", "method": {"name": "r²SCAN", "program": "our DFT code", "known_error": "On alloys and other crystals with few anions or none in our tests, it missed measured formation enthalpies by 0.05 eV per atom and volumes by 1.5% on average. Its competing phases and elements may have used any of our builds. Put on one zero, their energies agreed within 0.13 meV per atom in nine of ten, but about one magnetic run in fifty ended in another state."}, "notes": ["A learned potential took the relaxation's first steps, and DFT finished it. No distortion of lower symmetry was looked for, except any that an order of spins or orbitals brings, so the crystal may be unstable against one.", "The values with spin–orbit coupling rest on a further run, with no atom moved. All the others leave it out. In our tests on six compounds, our DFT code and VASP differed by 0.01 eV per atom on average in the coupling's effect on the formation energy.", "The hull is built from a list of measured and predicted phases of these elements, in the same method. Most of those were relaxed by a learned potential and then loosely by DFT, which in a few left the potential's cell as it was.", "In our tests the cohesive energies of 22 transition metals missed by 0.4 eV per atom on average, and a compound carries its elements' errors in proportion.", "The states at the Fermi level are averaged over about 0.1 eV.", "A label such as Cu1 counts that element's sites, in the structure's order.", "The formation energy is relative to fcc Cu, fcc Ag and fcc Au.", "Our list of phases has no other structure of this formula, so none was compared."], "values": {"formation_energy_eV_per_atom": -0.034, "energy_above_hull_meV_per_atom": 21, "cohesive_energy_eV_per_atom": 3.65, "band_gap_eV": 0.0, "states_at_fermi_level_per_eV_per_atom": 0.29, "unenhanced_sommerfeld_coefficient_mJ_per_K2_per_mol_of_atoms": 0.68, "density_g_per_cm3": 14.06, "volume_Å3_per_atom": 14.5, "magnetic_order": "none", "formation_energy_with_spin_orbit_eV_per_atom": -0.045, "band_gap_with_spin_orbit_eV": 0.0, "states_at_fermi_level_with_spin_orbit_per_eV_per_atom": 0.3, "dimensions_of_bonding": 3, "is_polar": false, "nearest_neighbours_Å": {"Cu–Au": 2.68, "Cu–Ag": 2.69}, "neighbours": {"Cu1": "6 Au at 2.68 Å, 2 Ag at 2.69 Å and 4 Cu at 2.88 Å [cuboctahedron]", "Cu2": "7 Au (1 at 2.68, 5 at 2.69 and 1 at 2.70 Å), 1 Ag at 2.70 Å and 4 Cu (2 at 2.85 and 2 at 2.88 Å) [cuboctahedron]", "Ag": "8 Cu (4 at 2.69 and 4 at 2.70 Å) and 4 Au at 2.86 Å [cuboctahedron]", "Au1": "8 Cu (4 at 2.68 and 4 at 2.70 Å) and 4 Au at 2.87 Å [cuboctahedron]", "Au2": "8 Cu (2 at 2.68 and 6 at 2.69 Å), 2 Ag at 2.86 Å and 2 Au at 2.90 Å [cuboctahedron]", "Au3": "8 Cu (4 at 2.68 and 4 at 2.69 Å) and 4 Au (2 at 2.87 and 2 at 2.88 Å) [cuboctahedron]"}, "lowest_mixture_of_other_formulas": [{"formula": "Cu4AgAu5", "space_group": "P4/mmm", "share_of_atoms": 0.625, "formation_energy_eV_per_atom": -0.061, "structure_is_from": "Alexandria"}, {"formula": "Cu3Au", "space_group": "Pm-3m", "share_of_atoms": 0.333, "formation_energy_eV_per_atom": -0.041, "structure_is_from": "the Materials Project"}, {"formula": "AgAu", "space_group": "P4/mmm", "share_of_atoms": 0.042, "formation_energy_eV_per_atom": -0.079, "structure_is_by_analogy": true}], "energy_above_that_mixture_meV_per_atom": 21}, "structure": {"cell": {"a": 4.058, "b": 12.176, "c": 7.046}, "sites": [["Cu", "4k", 0, 0, 0.2506], ["Cu", "8n", 0, 0.3323, 0.2499], ["Ag", "2b", 0.5, 0, 0], ["Au", "2c", 0.5, 0, 0.5], ["Au", "4i", 0, 0.1651, 0], ["Au", "4j", 0, 0.1662, 0.5]], "relaxed_in": "r²SCAN", "before_relaxation": {"source": "a calculated one from the Alexandria database", "space_group": "P2/m", "cell": {"a": 4.088, "b": 7.25, "c": 6.41, "beta": 107.78}, "sites": [["Cu", "2i", 0, 0.2507, 0], ["Cu", "4o", 0.3327, 0.2498, 0.6645], ["Ag", "1d", 0.5, 0, 0], ["Au", "1e", 0.5, 0.5, 0], ["Au", "2m", 0.165, 0, 0.3306], ["Au", "2n", 0.1664, 0.5, 0.3323]]}}, "notes_on_the_results": {"notes": ["The crystal's relaxation began in space group P2/m with 12 atoms in the primitive cell, and ended within 0.03 Å of the higher symmetry of space group Cmmm.", "No lower state came from starting with parallel spins."]}, "run_times": {"relaxation_and_ground_state": ["The learned potential PET-MAD, first guess at the structure, which DFT may not use (12 atoms): 13 s on 4 vCPUs (AMD EPYC).", "Our DFT code, r²SCAN single point, 5 runs (12 atoms): from 21 s (192 k-points, light settings) to 58 s (480 k-points) on 4 vCPUs (Intel Xeon), summing to 3.2 min.", "Our DFT code, r²SCAN relaxation, 2 runs (12 atoms): 15 s (216 k-points, 7 steps) and 23 s (480 k-points, 6 steps) on 16 vCPUs (AMD EPYC).", "Our DFT code, r²SCAN single point with band energies (12 atoms, 240 k-points, bands at 204 k-points): 14 s on 16 vCPUs (AMD EPYC).", "Our DFT code, r²SCAN single point with density of states (12 atoms, 96 k-points, 768-point k-mesh for the density of states): 12 s on 16 vCPUs (AMD EPYC).", "Our DFT code, r²SCAN+SOC single point with density of states (12 atoms, 96 k-points, 768-point k-mesh for the density of states): 46 s on 16 vCPUs (AMD EPYC).", "Together these used 43 vCPU-minutes."]}}